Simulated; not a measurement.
{"formula": "Ni4ZnAl3", "space_group": "P4/mmm", "property": "plasma frequency and Fermi velocity", "method": {"name": "r²SCAN", "program": "The DFT code and BoltzTraP2 26.3.1", "known_error": "In our tests on 28 metals, its plasma frequencies missed the measured ones by 13% in the median and were mostly too high, most of all in the magnets Fe and FeSn, at 1.7 and 2.6 times the measured."}, "notes": ["BoltzTraP2 interpolated the bands from 540 irreducible k-points. The sums over the Fermi surface are at 300 K, without spin–orbit coupling. The plasma frequency is Drude's, unscreened. All electrons are taken to have one mean free path λ, which isn't calculated. Correlations that make electrons heavier are left out."], "structure": {"cell": {"a": 2.86, "c": 11.436}, "sites": [["Ni", "2g", 0, 0, 0.1273], ["Ni", "2g", 0, 0, 0.3745], ["Zn", "1c", 0.5, 0.5, 0], ["Al", "1d", 0.5, 0.5, 0.5], ["Al", "2h", 0.5, 0.5, 0.2488]], "relaxed_in": "r²SCAN", "starting_structure": "a calculated one from the Alexandria database"}, "values": {"plasma_frequency_eV": 6.22, "rms_fermi_velocity_1e5_m_per_s": 6.32, "resistivity_times_mean_free_path_1e-16_ohm_m2": 8.3, "lowest_plasma_frequency_eV": 5.62, "highest_plasma_frequency_eV": 6.51, "resistivity_times_mean_free_path_along_best_axis_1e-16_ohm_m2": 7.5, "resistivity_times_mean_free_path_along_worst_axis_1e-16_ohm_m2": 10.5}, "ground_state": {"method": "r²SCAN", "program": "dft", "energy_above_hull_meV_per_atom": 1, "magnetic_order": "none"}, "notes_on_the_results": {"notes": ["The plasma frequency is 6.51 eV in the ab plane and 5.62 along c, with a root mean square of 6.22. On their own k-mesh, these sums have 0.43 states per eV and atom at the Fermi level.", "The resistivity times λ is 7.50 × 10⁻¹⁶ Ω m² in the ab plane and 10.5 along c, with a harmonic mean of 8.30."]}, "run_times": {"this_property": ["r²SCAN single point with band energies, 2 runs (8 atoms, 484 k-points): 13 s (bands at 90 k-points) and 17 s (bands at 207 k-points) on 4 vCPUs (AMD EPYC).", "r²SCAN single point with band energies, 3 runs (8 atoms, 484 k-points): from 8 s (bands at 320 k-points) to 10 s (bands at 540 k-points) on 16 vCPUs (AMD EPYC), summing to 27 s.", "BoltzTraP2, band interpolation and Boltzmann transport, 3 runs (8 atoms, 6 bands): from 11 s (90 irreducible k-points) to 16 s (540 irreducible k-points) on 4 vCPUs (AMD EPYC), summing to 38 s.", "Together these used 12 vCPU-minutes."]}}